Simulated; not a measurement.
{"formula": "Ce2O2IBr", "space_group": "P4mm", "property": "refractive index and optical absorption", "method": {"name": "r²SCAN+U by independent particles, moved to HSE06's gap, without excitons, local fields, phonons or spin–orbit coupling", "program": "dft", "known_error": "We have no test on magnets, and in our tests on 54 other crystals with direct gaps over 1.2 eV, it missed the refractive index measured below the gap by 3% on average."}, "notes": ["Spin–orbit coupling, which is left out, splits a partly filled f shell, and may change the gap and this spectrum markedly.", "The onsets share the error of HSE06's gap. We have no test on such magnets, and in our tests on 44 magnetic insulators of 3d metals HSE06 missed the measured gap by 0.7 eV on average.", "The remaining notes are on the crystal's structure and ground state.", "In our tests on UO₂, CeO₂ and CeF₃, the gap in r²SCAN+U was about 1 to 3 eV too narrow (against the measured gaps in Chen and Kaltsoyannis, J. Phys. Chem. C 126, 11426, 2022; Lukens et al., Chemical Science, 2023; and Itoh et al., Journal of Luminescence, 2009).", "r²SCAN+U can choose the wrong magnetic order, or give one to a crystal that really has none."], "caution": "The crystal's structure or ground state is in some doubt; see the notes after the results.", "values": {"refractive_index_at_long_wavelengths": 1.96, "electronic_permittivity": 3.84, "refractive_index_at_589_nm": 1.99, "refractive_index_at_589_nm_by_polarisation": {"across c": 2.02, "along c": 1.94}, "birefringence_at_long_wavelengths": 0.083, "birefringence_at_589_nm": 0.089, "abbe_number": 38, "onset_of_direct_absorption_at_1_per_μm_eV": 3.78, "onset_above_band_gap_eV": 0.44, "onset_of_direct_absorption_at_10_per_μm_eV": 6.26, "direct_absorption_at_589_nm_per_μm": 0, "efficiency_of_an_ideal_solar_cell_0.5_μm_thick_by_direct_absorption_percent": 0.4}, "structure": {"cell": {"a": 4.09, "c": 8.877}, "sites": [["Ce", "1a", 0, 0, 0], ["Ce", "1b", 0.5, 0.5, 0.2677], ["O", "2c", 0.5, 0, 0.135], ["I", "1a", 0, 0, 0.4824], ["Br", "1b", 0.5, 0.5, 0.823]], "relaxed_in": "r²SCAN+U (U = 1 eV on Ce)", "starting_structure": "a calculated one from the Open Quantum Materials Database"}, "ground_state": {"method": "r²SCAN+U", "program": "dft", "energy_above_hull_meV_per_atom": 5, "magnetic_order": "ferromagnetic", "kind_of_order_is_decided_in_this_method": false}, "notes_on_the_results": {"notes": ["Every transition is moved up by 1.98 eV, which makes the least direct gap 3.35 eV, as in HSE06. That is also its band gap. The spectrum's run in the DFT code moved the transitions up by 2.40 eV, and our own script moved them from there to HSE06's direct gap, keeping their dipoles and finding the change in ε₁ by the Kramers–Kronig relation.", "The transition across r²SCAN+U's least direct gap, at Γ, is forbidden or nearly so: its Kane energy 2|p|²/m is under 0.01 eV. The first transition at that point whose mean Kane energy is 1 eV or more lies 2.87 eV higher.", "Direct absorption that is under 1 per μm, but can still matter in a thick piece, begins at the least direct gap of 3.35 eV.", "Some polarisation reaches 1 per μm at 3.71 eV, and at 3.85 eV all of them do, a spread of 0.15 eV. By axis, it is first reached at 3.79 eV across c and 3.78 eV along c. In between, the strongest absorption falls back to 0.94 per μm, at 3.78 eV.", "Up to 10 eV, the mean ε₂, smoothed by 0.1 eV, has a peak of 6.1 at 9.1 eV.", "The mean indices, the absorption, its onsets and the efficiency are from n and k averaged over the three principal polarisations, whose permittivities are the eigenvalues of the complex tensor. The electronic permittivity is the mean of those eigenvalues in the static limit, and so needn't be the mean index squared.", "The shift exceeds the gap that it corrects, so the strength of the absorption near the edge is uncertain. Where that absorption is strong, the index is uncertain too, even at long wavelengths. In a magnet one shift for all transitions is crude, and those within an ion's own shell, which colour many such crystals, are missing. Its magnetic order, with its orbitals, has less symmetry than the given structure, and so adds to any difference between polarisations. Domains, or warmth, would average that part out. Local fields would lower the index and the absorption most for light polarised perpendicular to its layers. In our tests on four layered semiconductors, that index less the one within the layers was 0.2 to 0.6 too high, so a large birefringence may be half the real one, and a small one many times too small or of the wrong sign. If p, d or f levels of I form a band edge, spin–orbit coupling mixes them, which can brighten a weak or forbidden transition, though not one that parity forbids, and can shrink the spread between polarisations. r²SCAN+U misplaces the f levels of Ce, so the transitions from or to them are unreliable.", "The order of its orbitals, or a slight distortion, splits polarisations that the given structure makes alike, so the spread of the onsets is unsure, and the birefringence may owe something to that order.", "The remaining notes are on the crystal's structure and ground state.", "The crystal's relaxation moved far from the starting structure.", "The magnetic order is undecided, since the lowest states are too close to rank with confidence.", "An order of the f orbitals strains the crystal by up to 0.3% and shifts atoms by up to 0.02 Å, which is averaged out in the structure that is given."]}, "run_times": {"this_property": ["HSE06 single point with band energies, 2 runs (6 atoms, 75 k-points, bands at 7 k-points, spin-polarised): 2.6 to 3.6 min each on 16 vCPUs (Intel Xeon).", "PBEsol+U single point (6 atoms, 18 k-points, spin-polarised): 45 s on 4 vCPUs (Intel Xeon).", "PBEsol+U single point (6 atoms, 18 k-points, spin-polarised): 4 s on 16 vCPUs (Intel Xeon).", "PBEsol+U search for the lowest filling of the orbitals (6 atoms, 18 k-points, spin-polarised, light settings): 41 s on 4 vCPUs (Intel Xeon).", "r²SCAN+U single point with independent-particle optics, 2 runs (6 atoms, 320 k-points, spin-polarised): 2.2 min (1 k-point for the optics, 34 empty bands) and 13 min (52 empty bands, k·p interpolation between the k-points) on 4 vCPUs (Intel Xeon).", "Together these used 2.8 vCPU-hours.", "Of these, the runs added for a hybrid functional (methods run: HSE06, PBEsol+U) used 1.8 vCPU-hours.", "Of these, the runs added for an absorption spectrum (methods run: r²SCAN+U) used 61 vCPU-minutes.", "A calculation may also rest on runs that weren't added for it."]}}